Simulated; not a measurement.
{"formula": "MgGa2SnAs4", "space_group": "I-42m", "property": "point defect", "of": {"defect": "Zn on Ga's site"}, "method": {"name": "r²SCAN+rVV10 supercell at one k-point, searched from several starting structures in PBEsol, corrected for its size, and set against HSE06's band edges", "program": "VASP 6.6.1, with our DFT code for the band edges and the permittivity, and pydefect 0.10.1 for the correction", "known_error": "Twenty-four acceptors' levels were 0.26 eV from measured ones on average, and mostly too deep; formation energies were 0.5 eV off for Schottky and Frenkel pairs, nearly all in halides, and a like calculation of neutral oxygen vacancies was 0.8 eV off."}, "notes": ["Charges from +1 to −1 were calculated, in a supercell of 48 atoms whose images lie 10.9 Å apart. There, at one mean-value k-point, away from Γ, VASP relaxed eight defect structures with PBEsol, and then, with r²SCAN+rVV10, the best at each charge that the defect held. A relaxation stops, often at its first step in the second functional, once it is predicted to gain under 4 meV more in the first or 8 meV in the second, and that gain is counted. One that runs out of steps may have up to 50 meV left. The size correction (after Kumagai and Oba) uses a static permittivity of 13.2 to 13.4 by axis.", "Only the nearest neighbours are listed, so longer bonds may be left out.", "The remaining notes are on the crystal's structure and ground state.", "With spin–orbit coupling a gap in r²SCAN+rVV10 is usually too narrow, so it needn't be nearer the real one than the gap without."], "caution": "Some of these results are doubtful; see the notes after them.", "values": {"host_band_gap_eV": 1.17, "stable_charges": [0, -1], "transition_levels": [{"charges": "0/-1", "above_valence_band_eV": 0.03, "below_conduction_band_eV": 1.14, "kind": "shallow acceptor"}], "formation_energy_with_fermi_level_at_valence_band_top_eV": {"0": 0.89, "-1": 0.92}, "formation_energy_with_fermi_level_in_mid_gap_eV": 0.33, "growth_for_these_energies": {"favours_the_defect": "most", "chemical_potentials_from_elements_at_0_K_eV": {"Zn": -0.65, "Ga": -0.82}, "in_equilibrium_with": ["the phases into which the crystal would decompose, in its place", "solid GaAs from the Materials Project", "solid MgSnAs₂ from the Materials Project", "solid Mg₃As₂ from the Materials Project", "solid MgAs₄ from the Materials Project", "solid ZnSnAs₂ from the Materials Project"]}}, "structure": {"cell": {"a": 5.819, "c": 11.735}, "sites": [["Mg", "2a", 0, 0, 0], ["Ga", "4d", 0, 0.5, 0.25], ["Sn", "2b", 0, 0, 0.5], ["As", "8i", 0.2471, 0.2471, 0.1333]], "relaxed_in": "r²SCAN+rVV10", "starting_structure": "a calculated one from the Alexandria database"}, "ground_state": {"method": "r²SCAN+rVV10", "program": "our DFT code", "energy_above_hull_meV_per_atom": 24, "magnetic_order": "none"}, "notes_on_the_results": {"notes": ["Aligned by the mean electrostatic potential, HSE06's valence-band top lies 0.17 eV below r²SCAN+rVV10's, and its conduction-band bottom 0.19 eV above r²SCAN+rVV10's, whose gap is 0.81 eV with the supercell's settings. These values leave out spin–orbit coupling, which narrows the ground state's gap by 0.10 eV. Unless it is said below, a deep level stays put while those edges move, so its depth changes by that edge's shift.", "The level (0/−1) is shallow: no deeper state of its hole was found by a search that began in PBEsol, and a hydrogen-like model with a calculated band mass of 0.36 free-electron masses binds it by roughly 0.028 eV.", "At a charge of −1, it has 4 As at 2.46 Å, where Ga had 4 As at 2.47 Å.", "These energies put the crystal 24 meV per atom above its competing phases of other formulas, which is within the functional's error, so it is taken as level with them, which narrows the chemical potentials' range or fixes them.", "With the Fermi level at the valence-band top, the formation energy is 1.39 eV at a charge of +1. By these runs that charge is never stable, and in a larger cell the defect may not keep it.", "With the Fermi level less than 0.25 eV below the conduction-band bottom its energy is below zero, so it would form until it had pushed the Fermi level back.", "The remaining notes are on the crystal's structure and ground state.", "At its size, the gap in r²SCAN+rVV10 is typically 20 to 40% too narrow, by our tests, and can be under half the real one."]}, "run_times": {"this_property": ["Our DFT code, r²SCAN single point, 2 runs (8 atoms): 5 s (75 k-points) and 13 s (200 k-points) on 4 vCPUs (Intel Xeon).", "Our DFT code, r²SCAN single point with band energies, 3 runs (8 atoms): from 6 s (5×5×5 k-mesh, bands at 4 k-points) to 12 s (147 k-points, bands at 70 k-points) on 4 vCPUs, summing to 28 s.", "Our DFT code, HSE06 single point with band energies (8 atoms, 75 k-points, bands at 1 k-point): 58 s on 16 vCPUs (Intel Xeon).", "Our DFT code, r²SCAN DFPT Γ-point phonons, permittivity and Born charges with their ground state (8 atoms, 147 k-points, further k-points of its own for the field's response): 62 s on 16 vCPUs (AMD EPYC).", "pydefect, finite-size charge corrections, 8 runs: 2 to 8 s each on 4 vCPUs (AMD EPYC), summing to 38 s.", "Its runs, timed or not, include those on the perfect crystal, and any on an element, but not those behind its hull of competing phases."]}}